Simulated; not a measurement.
{"material": "amorphous SiO₂/largely crystalline HfO₂ with an oxide layer of 50% La and 50% Li", "family": "dipole layers between amorphous silica and largely crystalline hafnia", "design": {"dopant": "La", "codopant": "Li", "share": 50}, "added_cations_1e14_per_cm2": {"La": 3.63, "Li": 3.63}, "method": "Learned potentials made this structure. NEP89 quenched the two films, and PET-MAD relaxed them, and then, with every mass set to 25 u, melted the middle of the stack at 5000 K, held it at 3200 K for 4.5 ps, cooled it to 1400 K in 9 ps and then to 100 K, and relaxed it. r²SCAN at 500 eV (PAW, Γ point, dipole correction) then relaxed it for up to 12 steps, towards 0.12 eV/Å. Atoms tagged 0 stayed where the potentials put them, and those tagged 2 moved as one body. The undoped stacks' and crystalline oxides' values were calculated beforehand in the DFT code, with the same PAW files. A threshold shift is the vacuum step of a blank, which is the same stack with a layer of HfO₂, less this stack's.", "check_against_measurements": "This method missed its check: for six elements, differences between mean shifts were 0.32 V off, where 0.25 was allowed and predicting no change gives 0.44. That supports a large change's direction, and not its size. The other quantities are unchecked. No measured shift was compared for Li.", "limits": "There is no silicon channel, gate metal or fixed charge, and the layer was put at the interface by hand. The potentials have no explicit long-range electrostatics. PET-MAD's energies favour large dipoles more than r²SCAN's do, so it probably exaggerates differences between layers. The slab's free faces can set its gap. The melt's height is fixed by an assumed volume for each oxide, which the added thickness mostly repeats.", "note": "This is one small glass. Its step scatters from glass to glass by 0.6 to 1.2 V, depending on the layer, so only the mean of many is a prediction. A state's shares are as the DFT code divides it among the atoms, and another division would give other shares.", "zero_of_the_shifts": "The blank only adds HfO₂ to HfO₂, which should shift nothing, yet its vacuum step lies 0.26 ± 0.05 V from that of the stack with no layer, for an unknown cause. So the zero of these shifts is unsure by about that much, and those from the blank were mostly more negative than the measured ones.", "threshold_shift_of_all_cells_V": {"mean": -0.989, "standard_error": 0.079, "cells": 128, "mean_from_the_stack_with_no_layer": -0.724}, "r2SCAN": {"vacuum_step_hafnia_less_silica_eV": -0.008, "slab_gap_eV": 4.08, "highest_filled_state_shares": {"Si": 0.03, "O": 0.95, "Hf": 0.01, "La": 0.01, "Li": 0.0}, "lowest_empty_state_shares": {"Si": 0.29, "O": 0.67, "Hf": 0.01, "La": 0.01, "Li": 0.03}, "threshold_shift_V": -1.825, "largest_force_left_eV_per_angstrom": 0.092, "dopants": {"La": {"effective_coordination_number": 5.47, "oxygen_bond_angstrom": 2.413, "share_of_its_oxygens_on_Si": 0.53, "share_of_its_oxygens_on_Hf": 0.58}, "Li": {"effective_coordination_number": 2.97, "oxygen_bond_angstrom": 1.954, "share_of_its_oxygens_on_Si": 0.5, "share_of_its_oxygens_on_Hf": 0.6}}, "Si_O_Si_bridges": 39, "oxygens_on_one_Si": 17, "O_O_bonds": 0}, "structure_from_the_learned_potentials": {"cell_angstrom": [10.5, 10.5, 29.0], "elements": "Si O O O O Si O Si O O O O O O O O Si O O O O Si Si O Si Si Si Si O O O O O O O O O Si O O O Si Si O O O Si O Si Si Si Si O O Si O O O O O O O Si Si O O Si Si O Si O O Hf O O O Hf O O Hf O Hf Hf Hf O O O Hf Hf Hf O O O O O O O O O O O Hf O Hf Hf O O O Hf Hf O Hf O Hf O O O O O Hf Hf O O O O O Hf O O O O Hf Hf O Hf O O O O O O O Hf Hf O La La La O O Li Li O O La Li O Li O O", "tags": "1111100110011010000000000111011101111111110010011001101101101011000000012121111111212112121212121221222211211111112122222122211122122111222212221111111111111111", "positions_angstrom": [[2.578, 9.585, 11.115], [5.159, 7.625, 12.678], [9.688, 0.402, 14.445], [3.998, 10.266, 10.631], [8.091, 3.312, 14.553], [8.188, 0.898, 7.033], [1.486, 5.811, 5.384], [6.146, 9.666, 15.146], [6.004, 4.29, 11.733], [5.612, 6.841, 7.381], [10.018, 4.666, 8.643], [8.121, 3.229, 10.319], [6.274, 5.186, 15.136], [2.063, 1.444, 8.004], [8.902, 8.974, 10.524], [3.98, 1.221, 6.055], [5.26, 0.381, 6.626], [0.76, 6.857, 7.699], [5.217, 0.581, 8.227], [10.128, 4.132, 6.137], [8.543, 2.496, 7.36], [6.962, 6.324, 8.179], [1.515, 7.2, 6.293], [6.756, 0.891, 6.221], [4.861, 9.972, 9.335], [1.71, 6.746, 11.138], [9.619, 2.638, 10.745], [10.423, 0.656, 13.03], [9.312, 0.175, 6.059], [3.464, 7.263, 14.646], [4.429, 6.193, 17.85], [2.086, 8.169, 10.478], [3.102, 7.544, 6.507], [0.007, 6.923, 11.612], [9.547, 1.543, 11.963], [2.885, 9.22, 12.666], [6.291, 9.356, 9.953], [2.009, 2.644, 14.239], [1.558, 0.106, 10.333], [10.37, 1.808, 9.503], [6.543, 5.484, 9.501], [6.572, 3.605, 15.155], [1.259, 4.335, 6.097], [4.125, 8.691, 8.642], [1.602, 5.679, 9.94], [7.865, 5.227, 7.314], [2.407, 1.551, 6.374], [8.265, 5.654, 11.353], [9.679, 5.355, 12.07], [0.943, 5.465, 8.52], [9.067, 4.085, 7.392], [7.812, 9.15, 9.339], [6.885, 8.233, 15.297], [0.387, 9.993, 7.923], [9.582, 8.451, 11.909], [5.218, 2.911, 14.586], [1.448, 0.438, 5.678], [0.124, 9.612, 12.399], [2.57, 6.224, 12.306], [7.754, 7.709, 8.612], [1.282, 1.416, 13.391], [8.077, 10.421, 8.378], [7.19, 4.559, 10.742], [4.0, 8.358, 13.574], [0.643, 8.482, 5.741], [5.111, 9.277, 6.302], [0.287, 9.986, 6.3], [4.492, 8.036, 7.185], [2.027, 2.975, 5.64], [0.948, 0.635, 8.924], [1.867, 4.512, 7.601], [0.996, 3.691, 15.017], [8.403, 9.733, 22.077], [8.525, 6.307, 19.976], [4.522, 9.726, 23.564], [6.284, 4.759, 18.982], [9.677, 1.914, 18.402], [4.512, 2.819, 17.837], [8.587, 0.463, 17.322], [4.125, 7.842, 19.367], [8.527, 8.198, 17.693], [7.159, 9.858, 18.402], [0.569, 0.972, 23.174], [4.225, 1.121, 19.402], [7.288, 0.984, 21.794], [8.402, 4.968, 17.165], [10.475, 6.337, 15.929], [5.82, 0.979, 23.188], [8.243, 4.545, 19.121], [3.16, 6.217, 22.083], [3.407, 9.778, 19.95], [1.714, 9.719, 23.602], [5.917, 8.29, 18.725], [4.523, 6.221, 23.565], [2.357, 4.507, 18.025], [1.715, 6.216, 23.602], [1.009, 1.285, 18.529], [6.968, 6.233, 23.616], [1.718, 2.718, 23.601], [6.72, 2.545, 16.439], [4.573, 4.477, 21.6], [0.571, 7.97, 23.179], [4.569, 0.974, 21.602], [0.57, 4.469, 23.178], [1.787, 9.914, 17.828], [3.497, 0.522, 17.597], [4.526, 2.729, 23.557], [3.183, 6.067, 20.03], [9.747, 4.527, 15.491], [9.665, 7.997, 19.391], [8.357, 2.631, 19.826], [4.705, 1.671, 16.25], [9.686, 2.638, 16.557], [1.248, 4.914, 19.579], [9.816, 0.984, 21.591], [3.276, 2.846, 20.026], [9.82, 7.978, 21.595], [4.573, 7.969, 21.605], [9.773, 9.733, 23.549], [5.819, 4.479, 23.19], [8.406, 6.233, 22.083], [10.324, 4.008, 11.395], [7.291, 7.981, 21.798], [6.969, 2.73, 23.61], [6.965, 9.73, 23.607], [8.411, 9.623, 19.95], [4.327, 4.478, 19.015], [2.907, 8.258, 17.909], [2.042, 0.969, 21.786], [9.774, 6.227, 23.556], [6.092, 0.794, 19.182], [8.404, 2.734, 22.079], [3.159, 9.72, 22.085], [0.608, 9.347, 19.325], [8.322, 1.443, 15.529], [0.974, 9.073, 16.279], [9.817, 4.481, 21.594], [2.046, 7.968, 21.793], [7.29, 4.486, 21.799], [2.042, 4.469, 21.788], [10.295, 3.847, 18.834], [9.776, 2.729, 23.55], [5.822, 7.976, 23.192], [3.158, 2.721, 22.08], [7.076, 0.269, 14.441], [2.217, 6.608, 16.491], [6.582, 6.55, 17.061], [9.498, 8.426, 15.43], [4.693, 9.588, 14.439], [2.859, 3.434, 13.173], [0.756, 0.443, 20.335], [6.912, 7.43, 13.521], [9.614, 5.345, 13.632], [5.886, 10.354, 16.613], [4.376, 5.001, 13.214], [2.046, 2.712, 17.219], [0.591, 6.584, 18.956], [5.661, 7.723, 10.972], [8.616, 8.065, 13.083], [2.842, 1.99, 15.498]]}, "structure_after_r2SCAN": {"cell_angstrom": [10.5, 10.5, 29.0], "elements": "Si O O O O Si O Si O O O O O O O O Si O O O O Si Si O Si Si Si Si O O O O O O O O O Si O O O Si Si O O O Si O Si Si Si Si O O Si O O O O O O O Si Si O O Si Si O Si O O Hf O O O Hf O O Hf O Hf Hf Hf O O O Hf Hf Hf O O O O O O O O O O O Hf O Hf Hf O O O Hf Hf O Hf O Hf O O O O O Hf Hf O O O O O Hf O O O O Hf Hf O Hf O O O O O O O Hf Hf O La La La O O Li Li O O La Li O Li O O", "tags": "1111100110011010000000000111011101111111110010011001101101101011000000012121111111212112121212121221222211211111112122222122211122122111222212221111111111111111", "positions_angstrom": [[2.546, 9.583, 11.085], [5.089, 7.616, 12.627], [9.613, 0.476, 14.403], [3.967, 10.263, 10.608], [7.973, 3.342, 14.458], [8.188, 0.898, 7.033], [1.486, 5.811, 5.384], [6.049, 9.721, 15.037], [5.987, 4.276, 11.696], [5.612, 6.841, 7.381], [10.018, 4.666, 8.643], [8.092, 3.219, 10.253], [6.184, 5.243, 15.016], [2.063, 1.444, 8.004], [8.899, 8.994, 10.499], [3.98, 1.221, 6.055], [5.26, 0.381, 6.626], [0.76, 6.857, 7.699], [5.217, 0.581, 8.227], [10.128, 4.132, 6.137], [8.543, 2.496, 7.36], [6.962, 6.324, 8.179], [1.515, 7.2, 6.293], [6.756, 0.891, 6.221], [4.861, 9.972, 9.335], [1.648, 6.786, 11.112], [9.588, 2.632, 10.699], [10.355, 0.666, 12.988], [9.312, 0.175, 6.059], [3.426, 7.281, 14.624], [4.288, 6.263, 17.786], [2.041, 8.185, 10.412], [3.102, 7.544, 6.507], [-0.05, 6.935, 11.564], [9.482, 1.521, 11.894], [2.796, 9.195, 12.627], [6.287, 9.359, 9.948], [1.887, 2.687, 14.15], [1.52, 0.114, 10.339], [10.363, 1.817, 9.462], [6.498, 5.463, 9.461], [6.456, 3.652, 15.046], [1.259, 4.335, 6.097], [4.125, 8.691, 8.642], [1.592, 5.685, 9.94], [7.865, 5.227, 7.314], [2.407, 1.551, 6.374], [8.239, 5.653, 11.24], [9.626, 5.353, 11.998], [0.943, 5.465, 8.52], [9.067, 4.085, 7.392], [7.803, 9.154, 9.334], [6.754, 8.275, 15.228], [0.387, 9.993, 7.923], [9.521, 8.447, 11.897], [5.093, 2.973, 14.482], [1.448, 0.438, 5.678], [0.051, 9.601, 12.415], [2.5, 6.311, 12.3], [7.754, 7.709, 8.612], [1.225, 1.429, 13.295], [8.077, 10.421, 8.378], [7.156, 4.54, 10.69], [3.933, 8.355, 13.523], [0.643, 8.482, 5.741], [5.111, 9.277, 6.302], [0.287, 9.986, 6.3], [4.492, 8.036, 7.185], [2.027, 2.975, 5.64], [0.948, 0.635, 8.924], [1.867, 4.512, 7.601], [0.836, 3.692, 14.922], [8.215, 9.812, 21.979], [8.324, 6.392, 19.878], [4.334, 9.805, 23.465], [6.137, 4.81, 18.878], [9.534, 1.976, 18.332], [4.354, 2.903, 17.747], [8.442, 0.529, 17.246], [3.974, 7.916, 19.279], [8.371, 8.26, 17.6], [6.997, 9.935, 18.314], [0.381, 1.051, 23.076], [4.049, 1.197, 19.318], [7.1, 1.063, 21.696], [8.262, 5.038, 17.086], [10.35, 6.38, 15.828], [5.632, 1.058, 23.09], [8.097, 4.614, 19.039], [2.972, 6.296, 21.985], [3.227, 9.854, 19.849], [1.526, 9.798, 23.504], [5.753, 8.376, 18.625], [4.335, 6.3, 23.467], [2.198, 4.594, 17.908], [1.527, 6.296, 23.504], [0.869, 1.354, 18.46], [6.78, 6.312, 23.518], [1.53, 2.797, 23.503], [6.584, 2.602, 16.339], [4.385, 4.556, 21.502], [0.383, 8.049, 23.08], [4.381, 1.053, 21.504], [0.382, 4.548, 23.079], [1.644, 9.983, 17.756], [3.364, 0.58, 17.502], [4.338, 2.808, 23.459], [3.011, 6.14, 19.933], [9.616, 4.566, 15.421], [9.5, 8.058, 19.305], [8.192, 2.7, 19.733], [4.576, 1.736, 16.182], [9.546, 2.695, 16.491], [1.106, 4.964, 19.486], [9.628, 1.063, 21.492], [3.091, 2.934, 19.926], [9.632, 8.057, 21.497], [4.385, 8.048, 21.507], [9.585, 9.812, 23.45], [5.631, 4.558, 23.092], [8.218, 6.312, 21.985], [10.287, 4.0, 11.351], [7.103, 8.06, 21.699], [6.781, 2.809, 23.512], [6.777, 9.81, 23.509], [8.235, 9.698, 19.854], [4.183, 4.549, 18.942], [2.755, 8.327, 17.828], [1.854, 1.048, 21.688], [9.586, 6.306, 23.458], [5.908, 0.87, 19.064], [8.216, 2.813, 21.981], [2.971, 9.799, 21.986], [0.441, 9.408, 19.232], [8.201, 1.491, 15.451], [0.836, 9.155, 16.204], [9.629, 4.56, 21.496], [1.858, 8.047, 21.695], [7.102, 4.565, 21.701], [1.854, 4.548, 21.69], [10.143, 3.902, 18.755], [9.588, 2.808, 23.452], [5.634, 8.056, 23.094], [2.97, 2.8, 21.981], [7.022, 0.277, 14.327], [2.085, 6.663, 16.431], [6.432, 6.604, 16.988], [9.366, 8.491, 15.382], [4.614, 9.633, 14.309], [2.714, 3.519, 13.094], [0.578, 0.497, 20.253], [6.818, 7.369, 13.53], [9.497, 5.348, 13.551], [5.765, 10.428, 16.49], [4.302, 5.014, 13.121], [1.904, 2.799, 17.116], [0.418, 6.631, 18.893], [5.73, 7.728, 10.978], [8.513, 8.036, 13.021], [2.73, 2.062, 15.409]]}, "run_times": ["melt and quench of 2 cells with the learned potential PET-MAD, 64 runs (160 atoms): 3,018 to 5,734 s each on 4 vCPUs (AMD EPYC, Intel Xeon).", "r²SCAN relaxation, 128 runs (160 atoms): 147 to 932 s each on 16 vCPUs (AMD EPYC, Intel Xeon).", "HSE06 single point, 4 runs (160 atoms): 391 to 880 s each on 16 vCPUs (AMD EPYC, Intel Xeon)."]}